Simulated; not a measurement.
{"formula": "Ag6InSb", "space_group": "Pmm2", "property": "relaxed structure and formation energy", "method": {"name": "r²SCAN", "program": "dft", "known_error": "On alloys and other crystals with few anions or none in our tests, it missed measured formation enthalpies by 0.05 eV per atom and volumes by 1.5% on average. Its competing phases and elements may have used any of our builds. Put on one zero, their energies agreed within 0.13 meV per atom in nine of ten, but about one magnetic run in fifty ended in another state."}, "notes": ["A learned potential took the relaxation's first steps, and DFT finished it. No distortion of lower symmetry was looked for, except any that an order of spins or orbitals brings, so the crystal may be unstable against one.", "The values with spin–orbit coupling rest on a further run, with no atom moved. All the others leave it out.", "The hull is built from a list of measured and predicted phases of these elements, in the same method. Most of those were relaxed by a learned potential and then loosely by DFT, which in a few left the potential's cell as it was.", "In our tests the cohesive energies of 22 transition metals missed by 0.4 eV per atom on average, and a compound carries its elements' errors in proportion.", "The states at the Fermi level are averaged over about 0.1 eV.", "A label such as Ag1 counts that element's sites, in the structure's order.", "The formation energy is relative to fcc Ag, tetragonal In and rhombohedral Sb."], "values": {"formation_energy_eV_per_atom": -0.004, "energy_above_hull_meV_per_atom": 59, "cohesive_energy_eV_per_atom": 2.77, "band_gap_eV": 0.0, "states_at_fermi_level_per_eV_per_atom": 0.27, "unenhanced_sommerfeld_coefficient_mJ_per_K2_per_mol_of_atoms": 0.63, "density_g_per_cm3": 9.71, "volume_Å3_per_atom": 18.89, "magnetic_order": "none", "formation_energy_with_spin_orbit_eV_per_atom": -0.003, "band_gap_with_spin_orbit_eV": 0.0, "states_at_fermi_level_with_spin_orbit_per_eV_per_atom": 0.27, "dimensions_of_bonding": 3, "is_polar": true, "nearest_neighbours_Å": {"Ag–Ag": 2.93, "Ag–In": 2.94, "Ag–Sb": 2.98}, "neighbours": {"Ag1": "8 Ag (2 at 2.95, 4 at 2.96 and 2 at 3.12 Å), 2 Sb at 3.00 Å and 2 In at 3.02 Å [anticuboctahedron]", "Ag2": "8 Ag (4 at 2.95, 2 at 2.99 and 2 at 3.02 Å), 2 In at 2.97 Å and 2 Sb at 3.02 Å [anticuboctahedron]", "Ag3": "8 Ag at 2.93 to 3.12 Å, 2 In at 2.97 and 3.05 Å and 2 Sb at 2.98 Å [anticuboctahedron]", "Ag4": "8 Ag at 2.93 to 3.08 Å, 2 In at 2.94 Å and 2 Sb at 3.02 and 3.06 Å [anticuboctahedron]", "In": "12 Ag at 2.94 to 3.05 Å [anticuboctahedron]", "Sb": "12 Ag at 2.98 to 3.06 Å [anticuboctahedron]"}, "lowest_mixture_of_other_formulas": [{"formula": "Ag", "share_of_atoms": 0.75}, {"formula": "InSb", "space_group": "F-43m", "share_of_atoms": 0.25, "formation_energy_eV_per_atom": -0.249, "structure_is_from": "the Materials Project"}], "energy_above_that_mixture_meV_per_atom": 59}, "structure": {"cell": {"a": 4.779, "b": 6.038, "c": 5.237}, "sites": [["Ag", "1a", 0, 0, 0], ["Ag", "1d", 0.5, 0.5, 0.3464], ["Ag", "2g", 0, 0.2548, 0.5191], ["Ag", "2h", 0.5, 0.2553, 0.8425], ["In", "1b", 0, 0.5, 0.011], ["Sb", "1c", 0.5, 0, 0.3476]], "relaxed_in": "r²SCAN", "before_relaxation": {"source": "a calculated one, made by putting other elements into a structure from the Materials Project or the Crystallography Open Database and relaxing it with the learned potential PET-OMat", "space_group": "Pmm2", "cell": {"a": 4.832, "b": 6.077, "c": 5.282}, "sites": [["Ag", "1a", 0, 0, 0], ["Ag", "1d", 0.5, 0.5, 0.3527], ["Ag", "2g", 0, 0.2563, 0.5262], ["Ag", "2h", 0.5, 0.2567, 0.8478], ["In", "1b", 0, 0.5, 0.023], ["Sb", "1c", 0.5, 0, 0.35]]}}, "notes_on_the_results": {"notes": ["Another structure of this formula, one from Alexandria in space group P-6m2, lies 8 meV per atom above the crystal.", "No lower state came from starting with parallel spins."]}, "run_times": {"relaxation_and_ground_state": ["The learned potential PET-MAD, first guess at the structure, which DFT may not use (8 atoms): 13 s on 4 vCPUs (AMD EPYC).", "r²SCAN single point, 5 runs (8 atoms): from 9 s (72 k-points, spin-polarised) to 49 s (560 k-points) on 4 vCPUs, summing to 99 s.", "r²SCAN relaxation, 2 runs (8 atoms, 5 steps): 63 s (252 k-points) and 83 s (560 k-points) on 4 vCPUs (Intel Xeon).", "r²SCAN single point with band energies (8 atoms, 300 k-points, bands at 270 k-points): 67 s on 4 vCPUs (Intel Xeon Platinum 8488C).", "r²SCAN single point with density of states (8 atoms, 128 k-points, 1,024-point k-mesh for the density of states): 62 s on 4 vCPUs (Intel Xeon Platinum 8375C).", "r²SCAN+SOC single point with density of states (8 atoms, 128 k-points, 1,024-point k-mesh for the density of states): 2.7 min on 4 vCPUs (Intel Xeon 6975P-C).", "Together these used 37 vCPU-minutes."]}}